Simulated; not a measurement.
{"subject": "A step of wet etching: the Ga–P bond of GaCl₂(H₂O)–PH₂, attacked in water by OH⁻, with 3 further water molecules", "context": "The cluster is a free molecule that stands for one site of GaP, with no lattice to hold it. A metal starts with at most four neighbours here, fewer than it has in many solids, and so may react far more easily than its film. Its levels include its uptake of water, which is taken to be fast, so they aren't like for like with a nonmetal's. It can take up only the case's own few waters, which it shares with any second metal, so it may still have too few. The etchant is met in TMAH, KOH and ammonia baths. Clusters and etchants are crossed systematically, so this needn't be a workable etch, and one step's rate isn't a film's etch rate.", "cluster_smiles": "[OH2]->[Ga:1]([Cl])([Cl])[PH2:2]", "etchant_smiles": "[OH-:3]", "numbered_atoms": "1 is the centre, 2 leaves it, and 3 or an atom like it attacks. Protons on N, O, S and halogens are free to move, so the names are of the starting forms.", "total_charge": -1, "method": {"search": "A learned potential (OrbMol-v2), with a correction for the solvent that we fitted to DFT, searched at random for the complexes, intermediates and saddles, with protons passing directly or by way of the other molecules. It kept only paths on which the named etchant breaks the named bond, though a water may bind the centre too, and which leave the cluster's other bonds whole. So an attack by another of the molecules, on another bond or on a capping group may be faster. Most of that search ran on a quicker network that we taught to copy the potential, which then refined the lowest. A second search tried more of the waters on each metal, and other ways of sharing them and their protons, at the minima and saddles of the likelier paths, and a third did so again at those that then seemed to decide the barrier. DFT converged those that seemed clearly lower, and ωB97M-V chose among them. B3LYP-D4 binds each of a metal's ligands about 10 kJ/mol more weakly than ωB97M-V. That, and its liking for H₃O⁺, were then allowed for in choosing those forms, the paths and the side wells. All structures are closed shells, so no path by way of radicals, or of the solid's own electrons and holes, was searched.", "structures_and_vibrations": "B3LYP-D4 in PySCF, in a C-PCM continuum of water with SMD's radii (but at least 2 Å for metals), then converged the lowest candidates, followed each saddle downhill to both its ends by relaxations in short steps, and gave the vibrations, by differences of its forces. Its basis is def2-SVP on H to F, and def2-TZVP on heavier atoms without the main groups' f functions, with diffuse functions on N, chalcogens and halogens. Every structure, vibration and energy here is from DFT or beyond. ", "energies": "Final energies are single points by PySCF, in the def2-TZVPD basis with density fitting, in SMD's continuum of water at 25 °C, with SMD18's radii for Br and I and at least 2 Å for each metal. Elements past Kr have def2's scalar-relativistic core potentials, and there is no other relativity, no spin–orbit coupling and no counterpoise correction. The second continuum is C-PCM, with 1.2 times the van der Waals radii (1.32 Å for H, and at least 2.4 Å for metals) and no surface tensions. The values in a vacuum are on the same structures. There most ions with two or more negative charges don't bind their last electrons, which only the basis holds in. CCSD(T) is a composite estimate of its basis limit in a vacuum, with ωB97M-V's solvation energy added: Hartree–Fock in quadruple zeta, MP2's correlation extrapolated from triple and quadruple zeta (both by PySCF), and Psi4's DLPNO-CCSD(T) less its local MP2 in triple zeta, with its normal cut-offs, but for a tight one on pairs and looser ones on triples. The bases are jun-cc-pV(n+d)Z for H, B to F and Al to Cl, cc-pwCVnZ for the d block, and aug-cc-pwCVnZ less its highest diffuse shell for the heavier p block, with core potentials from Cu on. The d block's outer cores and the heavier p block's d shells are correlated, and other cores are frozen. On 14 small reactions of ours, the local approximation was 0.014 eV (0.6% of their mean size) from canonical CCSD(T) on average, and at most 0.04 eV (3%), and bound every complex a little too weakly.", "charges_and_bond_orders": "Charges, Wiberg's bond orders (both in intrinsic atomic orbitals) and frontier levels are ωB97M-V's in SMD. Atoms are numbered by their lines in that point's own structure, and angles are in degrees.", "free_energies": "A free energy adds to each method's energy the zero-point and thermal terms of a rigid rotor and harmonic oscillator, with Grimme's free-rotor entropy for soft modes, at 1 mol/L. Each state is the lowest arrangement that was found for it, with no symmetry number or entropy of conformers, so values are for one bond. Changes of conformer and of hydrogen bonds, the moves of protons away from an intermediate's centre or within the reactants' and products' complexes, and a metal's uptake of water are all taken to be fast.", "barriers_and_rates": "The barrier is the largest rise in free energy along the path, from the separate reactants, their complex, or any intermediate that is reached before that rise's top. B3LYP-D4, with estimated thermal terms, judges which minima off the path are so reached. But where such a minimum seemed deep enough to raise the barrier, and its way in lay within about 30 kJ/mol of that top, ωB97M-V at 25 °C settles it for all methods. Every method's barrier is along the path that is lowest by ωB97M-V, which needn't be its own lowest. Rates are Eyring's, with no tunnelling or recrossing. The continuum is that of pure water at 25 °C at every temperature, which is a rough stand-in for a hot or concentrated bath, and its own entropy is counted in the energy. Bringing molecules together costs a gas's entropy here, so a barrier from the separate reactants probably grows too fast with temperature, by roughly 15 kJ/mol in 100 K, and these rates give no reliable activation energy."}, "known_errors": "These calculations missed their check against measurements, in every method. On 31 measured rates of molecules in water, ωB97M-V's barriers are 13 kJ/mol (17%) off on average, which is over a hundredfold in rate. It orders 49 of 53 clearly different pairs of molecules' rates rightly, but its differences are about as far off as the measured ones are large. Against 19 etch rates of Si, Ge and their compounds, each taken as one site's barrier, it's 27 kJ/mol (30%) off, and orders only 16 of 21 clear pairs rightly, so it doesn't predict selectivities. Its 22 activation energies are 30 kJ/mol (51%) too low on average. No molecule tested an oxidation, fluoride's attack on Si, or any bond of Si or Ge but Si–O, and nothing tested HfO₂, ZrO₂, a low-k film or any III–V compound but AlN. For metals, ωB97M-V's barriers are 15 kJ/mol (29%) too low on average for eight exchanges on dissolved Al and Ga. Against nine etch rates of metals' oxides they are 44 (54%) too low, and order only 8 of 14 clear pairs rightly. Water's own path also runs in such a bath, so a barrier above water's doesn't mean that this etchant slows the step. In our own tests, three new searches in place of the one, with an earlier and less thorough way of following them up, moved 102 barriers by 4 kJ/mol (6%) on average, 13 of them by over 10, and by at most 26. Converging and vibrating the structures again in a triple-zeta basis on every atom moved 21 smaller cases' barriers by 1.2 kJ/mol (1.4%) on average, and by at most 4. The forces leave out the grid's response. Adding it, on a finer grid, moved 34 structures' free energies by 0.3 kJ/mol on average (0.4% of a typical barrier), and by at most 3.", "separate_reactants": {"about": "The zero of every level is the cluster alone at 1 mol/L, and the etchant together with its waters at 1 mol/L, each in the continuum. Its metal has taken up no more water there, so the other levels include any that it then binds.", "cluster": {"centre": "Ga2", "centre's_charge": 0.8, "centre's_neighbours": [{"atoms": "Ga2–P3", "group": "PH₂, which leaves", "length_ang": 2.327, "bond_order": 0.96, "charge": -0.18}, {"atoms": "Ga2–O1", "group": "OH₂", "length_ang": 2.049, "bond_order": 0.36, "charge": -0.67, "hydrogen_bonds_accepted": 0, "angle_from_the_leaving_atom": 113}, {"atoms": "Ga2–Cl4", "group": "Cl", "length_ang": 2.227, "bond_order": 0.82, "charge": -0.43, "hydrogen_bonds_accepted": 0, "angle_from_the_leaving_atom": 118}, {"atoms": "Ga2–Cl5", "group": "Cl", "length_ang": 2.227, "bond_order": 0.81, "charge": -0.44, "hydrogen_bonds_accepted": 0, "angle_from_the_leaving_atom": 118}], "highest_filled_eV": -9.37, "lowest_empty_eV": 0.41}, "etchant_with_its_waters": {"molecules": "OH⁻ + 3 H₂O", "highest_filled_eV": -9.85}}, "mechanism": "hydrolysis, in which the metal's uptake of water isn't counted as a step of its own", "lowest_path_found": [{"point": "the reactants' complex", "molecules": "GaH₃POCl₂⁻ + 4 H₂O", "free_energy_at_25_C_kJ_per_mol": {"ωB97M-V": -64.4, "PBE0-D3(BJ)": -64.0, "r²SCAN-D4": -64.8, "LC-ωPBE-D3(BJ)": -62.4, "ωB97M-V in C-PCM": -80.8}, "energy_without_thermal_terms_by_ωB97M-V_kJ_per_mol": -136.3, "centre": "Ga2", "centre's_charge": 0.78, "centre's_neighbours": [{"atoms": "Ga2–P5", "group": "PH₂, which leaves", "length_ang": 2.339, "bond_order": 0.93, "charge": -0.22}, {"atoms": "Ga2–O1", "group": "OH", "length_ang": 1.88, "bond_order": 0.59, "charge": -0.85, "hydrogen_bonds_accepted": 2, "angle_from_the_leaving_atom": 111}, {"atoms": "Ga2–Cl3", "group": "Cl", "length_ang": 2.263, "bond_order": 0.77, "charge": -0.47, "hydrogen_bonds_accepted": 0, "angle_from_the_leaving_atom": 112}, {"atoms": "Ga2–Cl4", "group": "Cl", "length_ang": 2.282, "bond_order": 0.72, "charge": -0.46, "hydrogen_bonds_accepted": 1, "angle_from_the_leaving_atom": 116}]}, {"point": "saddle 1", "what": "Between the two ends of its descents, Ga2–O7 forms, Ga2–P5 breaks and H16 moves from O7 to P5.", "unstable_mode_per_cm": "156i", "that_mode_mostly_changes": ["P5–H16", "Ga2–P5"], "free_energy_at_25_C_kJ_per_mol": {"ωB97M-V": 43.3, "PBE0-D3(BJ)": 44.0, "r²SCAN-D4": 38.2, "LC-ωPBE-D3(BJ)": 49.6, "ωB97M-V in C-PCM": 25.3}, "energy_without_thermal_terms_by_ωB97M-V_kJ_per_mol": -22.0, "centre": "Ga2", "centre's_charge": 0.98, "centre's_neighbours": [{"atoms": "Ga2–P5", "group": "PH₂, which leaves", "length_ang": 3.187, "bond_order": 0.25, "charge": -0.62}, {"atoms": "Ga2–O1", "group": "OH", "length_ang": 1.859, "bond_order": 0.61, "charge": -0.84, "hydrogen_bonds_accepted": 2, "angle_from_the_leaving_atom": 80}, {"atoms": "Ga2–Cl3", "group": "Cl", "length_ang": 2.247, "bond_order": 0.77, "charge": -0.47, "hydrogen_bonds_accepted": 0, "angle_from_the_leaving_atom": 168}, {"atoms": "Ga2–Cl4", "group": "Cl", "length_ang": 2.217, "bond_order": 0.82, "charge": -0.42, "hydrogen_bonds_accepted": 0, "angle_from_the_leaving_atom": 84}, {"atoms": "Ga2–O7", "group": "OH₂", "length_ang": 1.96, "bond_order": 0.44, "charge": -0.72, "hydrogen_bonds_accepted": 0, "angle_from_the_leaving_atom": 71}], "other_changing_bonds": [{"atoms": "P5–H16", "length_ang": 2.266, "bond_order": 0.13}], "other_imaginary_modes_counted_as_real_per_cm": ["15i"]}, {"point": "the products' complex", "molecules": "GaH₂O₂Cl₂⁻ + H₃P + 3 H₂O", "free_energy_at_25_C_kJ_per_mol": {"ωB97M-V": -70.4, "PBE0-D3(BJ)": -59.8, "r²SCAN-D4": -68.5, "LC-ωPBE-D3(BJ)": -67.7, "ωB97M-V in C-PCM": -88.0}, "energy_without_thermal_terms_by_ωB97M-V_kJ_per_mol": -130.0, "centre": "Ga2", "centre's_charge": 1.05, "centre's_neighbours": [{"atoms": "Ga2–P5", "group": "PH₃, which leaves", "length_ang": 4.106, "bond_order": 0, "charge": 0.04}, {"atoms": "Ga2–O1", "group": "OH", "length_ang": 1.85, "bond_order": 0.64, "charge": -0.89, "hydrogen_bonds_accepted": 1}, {"atoms": "Ga2–Cl3", "group": "Cl", "length_ang": 2.233, "bond_order": 0.79, "charge": -0.45, "hydrogen_bonds_accepted": 0}, {"atoms": "Ga2–Cl4", "group": "Cl", "length_ang": 2.251, "bond_order": 0.74, "charge": -0.45, "hydrogen_bonds_accepted": 1}, {"atoms": "Ga2–O8", "group": "OH", "length_ang": 1.846, "bond_order": 0.65, "charge": -0.89, "hydrogen_bonds_accepted": 1}]}], "barrier": {"at_25_C_kJ_per_mol": {"ωB97M-V": 107.7, "PBE0-D3(BJ)": 108.0, "r²SCAN-D4": 103.0, "LC-ωPBE-D3(BJ)": 112.0, "ωB97M-V in C-PCM": 106.1}, "range_over_the_methods_kJ_per_mol": 9.0, "that_range_as_percent_of_ωB97M-V's_barrier": 8, "by_ωB97M-V_it_runs": "from the reactants' complex to saddle 1", "its_parts_by_ωB97M-V_kJ_per_mol": {"energy_in_a_vacuum": 138.6, "the_continuum": -24.3, "zero_point_energy": -6.9, "thermal_enthalpy": -1.3, "minus_T_times_entropy": 1.7}, "the_same_rise_by_the_structures'_B3LYP-D4_kJ_per_mol": 118.7}, "rates": [{"celsius": 25, "barrier_by_ωB97M-V_kJ_per_mol": 107.7, "log10_of_the_rate_per_second_with_1_mol_per_L_of_etchant": {"ωB97M-V": -6.1, "PBE0-D3(BJ)": -6.1, "r²SCAN-D4": -5.2, "LC-ωPBE-D3(BJ)": -6.8, "ωB97M-V in C-PCM": -5.8}}, {"celsius": 80, "barrier_by_ωB97M-V_kJ_per_mol": 108.1, "log10_of_the_rate_per_second_with_1_mol_per_L_of_etchant": {"ωB97M-V": -3.1, "PBE0-D3(BJ)": -3.2, "r²SCAN-D4": -2.4, "LC-ωPBE-D3(BJ)": -3.7, "ωB97M-V in C-PCM": -2.9}}], "another_path": {"mechanism": "hydrolysis, in which the metal's uptake of water isn't counted as a step of its own", "points": ["the reactants' complex", {"point": "saddle 2", "what": "Between the two ends of its descents, H16 moves from O7 to P5.", "unstable_mode_per_cm": "106i", "that_mode_mostly_changes": ["O7–H16"], "free_energy_at_25_C_kJ_per_mol": {"ωB97M-V": 48.2, "PBE0-D3(BJ)": 37.0, "r²SCAN-D4": 30.5, "LC-ωPBE-D3(BJ)": 34.5, "ωB97M-V in C-PCM": 35.0}, "energy_without_thermal_terms_by_ωB97M-V_kJ_per_mol": -14.6, "centre": "Ga2", "centre's_charge": 0.86, "centre's_neighbours": [{"atoms": "Ga2–P5", "group": "PH₃, which leaves", "length_ang": 2.391, "bond_order": 0.7, "charge": 0.22}, {"atoms": "Ga2–O1", "group": "OH", "length_ang": 1.838, "bond_order": 0.67, "charge": -0.92, "hydrogen_bonds_accepted": 1, "angle_from_the_leaving_atom": 108}, {"atoms": "Ga2–Cl3", "group": "Cl", "length_ang": 2.22, "bond_order": 0.82, "charge": -0.43, "hydrogen_bonds_accepted": 0, "angle_from_the_leaving_atom": 111}, {"atoms": "Ga2–Cl4", "group": "Cl", "length_ang": 2.232, "bond_order": 0.8, "charge": -0.44, "hydrogen_bonds_accepted": 0, "angle_from_the_leaving_atom": 106}], "other_changing_bonds": [{"atoms": "P5–H16", "length_ang": 1.46, "bond_order": 0.86}, {"atoms": "O7–H16", "length_ang": 1.717, "bond_order": 0.11}]}, {"point": "intermediate 1", "what": "an intermediate with the bond whole, and no new group other than water on the metal", "molecules": "GaH₅PO₂Cl₂⁻ + 3 H₂O", "free_energy_at_25_C_kJ_per_mol": {"ωB97M-V": -24.8, "PBE0-D3(BJ)": -17.8, "r²SCAN-D4": -29.6, "LC-ωPBE-D3(BJ)": -26.8, "ωB97M-V in C-PCM": -42.9}, "energy_without_thermal_terms_by_ωB97M-V_kJ_per_mol": -95.5, "centre": "Ga2", "centre's_charge": 0.93, "centre's_neighbours": [{"atoms": "Ga2–P5", "group": "PH₃, which leaves", "length_ang": 2.437, "bond_order": 0.64, "charge": 0.32}, {"atoms": "Ga2–O1", "group": "OH", "length_ang": 1.866, "bond_order": 0.63, "charge": -0.88, "hydrogen_bonds_accepted": 1, "angle_from_the_leaving_atom": 117}, {"atoms": "Ga2–Cl3", "group": "Cl", "length_ang": 2.595, "bond_order": 0.42, "charge": -0.63, "hydrogen_bonds_accepted": 1, "angle_from_the_leaving_atom": 87}, {"atoms": "Ga2–Cl4", "group": "Cl", "length_ang": 2.352, "bond_order": 0.63, "charge": -0.55, "hydrogen_bonds_accepted": 0, "angle_from_the_leaving_atom": 88}, {"atoms": "Ga2–O8", "group": "OH", "length_ang": 1.865, "bond_order": 0.64, "charge": -0.89, "hydrogen_bonds_accepted": 1, "angle_from_the_leaving_atom": 117}]}, {"point": "saddle 3", "what": "Between the two ends of its descents, Ga2–P5 breaks.", "unstable_mode_per_cm": "41i", "that_mode_mostly_changes": ["Ga2–P5"], "free_energy_at_25_C_kJ_per_mol": {"ωB97M-V": -17.2, "PBE0-D3(BJ)": -9.9, "r²SCAN-D4": -20.2, "LC-ωPBE-D3(BJ)": -17.4, "ωB97M-V in C-PCM": -36.2}, "energy_without_thermal_terms_by_ωB97M-V_kJ_per_mol": -80.3, "centre": "Ga2", "centre's_charge": 0.94, "centre's_neighbours": [{"atoms": "Ga2–P5", "group": "PH₃, which leaves", "length_ang": 2.611, "bond_order": 0.49, "charge": 0.26}, {"atoms": "Ga2–O1", "group": "OH", "length_ang": 1.899, "bond_order": 0.59, "charge": -0.89, "hydrogen_bonds_accepted": 1, "angle_from_the_leaving_atom": 157}, {"atoms": "Ga2–Cl3", "group": "Cl", "length_ang": 2.361, "bond_order": 0.64, "charge": -0.53, "hydrogen_bonds_accepted": 0, "angle_from_the_leaving_atom": 81}, {"atoms": "Ga2–Cl4", "group": "Cl", "length_ang": 2.316, "bond_order": 0.68, "charge": -0.51, "hydrogen_bonds_accepted": 0, "angle_from_the_leaving_atom": 84}, {"atoms": "Ga2–O8", "group": "OH", "length_ang": 1.882, "bond_order": 0.57, "charge": -0.86, "hydrogen_bonds_accepted": 2, "angle_from_the_leaving_atom": 95}]}, "the products' complex"], "barrier_at_25_C_kJ_per_mol": {"ωB97M-V": 112.6, "PBE0-D3(BJ)": 101.1, "r²SCAN-D4": 95.4, "LC-ωPBE-D3(BJ)": 96.8, "ωB97M-V in C-PCM": 115.9}}, "net_reaction": {"about": "That bond's reaction with the neutral reagent, between separate molecules in the continuum with no explicit water, each at 1 mol/L but for water, which is pure. Against eight measured equilibria, ωB97M-V's net reactions are 28 kJ/mol (109%) too favourable for the four in which HF replaces a borate's OH, and 6 (47%) off on average for the rest.", "smiles": "O + [OH2]->[Ga]([PH2])([Cl])[Cl] >> P + [OH][Ga](<-[OH2])([Cl])[Cl]", "free_energy_at_25_C_kJ_per_mol": {"ωB97M-V": -11.9, "PBE0-D3(BJ)": -0.9, "r²SCAN-D4": -11.4, "LC-ωPBE-D3(BJ)": -10.7, "CCSD(T)": -10.5, "ωB97M-V in C-PCM": -12.3}, "energy_without_thermal_terms_by_ωB97M-V_kJ_per_mol": 4.7}, "other_saddles_or_held_points": {"about": "These are the structures' own B3LYP-D4 energies, with no thermal terms, above the reactants' complex. None is on the paths above.", "list": [{"between": ["the reactants' complex", "an intermediate with the bond broken, and no new group other than water on the metal"], "is_a_saddle": true, "energy_kJ_per_mol": 120.8, "changing_bonds_ang": ["O–Ga 1.95", "Ga–P 3.17"]}, {"between": ["the products' complex", "an intermediate with the bond broken, and no new group other than water on the metal"], "is_a_saddle": true, "energy_kJ_per_mol": 131.3, "changing_bonds_ang": ["P–H 2.02", "O–H 1.25", "O–H 1.18", "O–H 1.06"]}]}, "starts_in_the_search": 9376, "series": ["GaCl₂(H₂O) bound to an element of group V, in which what changes is the group that leaves", "GaCl₂(H₂O)–PH₂ with each etchant"], "structures_ang": {"the separate cluster": ["O 1.525 0.280 0.326", "Ga -0.293 0.586 -0.569", "P -1.892 -0.969 0.095", "Cl 0.382 0.533 -2.691", "Cl -0.582 2.704 0.054", "H 1.925 -0.589 0.137", "H 1.510 0.359 1.298", "H -1.016 -2.069 -0.121", "H -1.558 -0.834 1.471"], "the reactants' complex": ["O 0.148 1.345 -0.977", "Ga 1.091 1.417 0.649", "Cl 2.974 2.605 0.244", "Cl -0.155 2.739 2.030", "P 1.552 -0.735 1.441", "O -0.443 -2.558 -1.141", "O -2.525 0.347 2.014", "O 1.124 -0.710 -2.439", "O -2.029 -0.285 -0.626", "H 2.066 -0.779 -2.224", "H 0.030 2.210 -1.397", "H 2.036 -0.279 2.698", "H 0.230 -0.964 1.912", "H 0.198 -1.964 -1.607", "H -2.363 0.070 1.079", "H -1.874 1.055 2.159", "H 0.015 -2.827 -0.330", "H 0.809 0.096 -1.950", "H -1.578 -1.150 -0.743", "H -1.305 0.369 -0.790"], "saddle 1": ["O 0.116 -1.305 0.023", "Ga -0.702 -0.058 1.133", "Cl -2.843 -0.241 0.472", "Cl -0.721 -0.450 3.315", "P 2.357 0.694 1.608", "O -0.284 -0.444 -2.531", "O -0.436 1.833 0.690", "O -0.896 -3.823 0.424", "O -0.775 2.131 -1.854", "H 1.071 -1.294 0.205", "H -0.096 -0.812 -1.628", "H 2.333 1.538 2.757", "H 2.991 1.671 0.780", "H 0.534 -0.575 -3.033", "H -0.555 2.010 -0.313", "H 0.552 1.858 0.886", "H -0.528 -2.915 0.288", "H -1.438 -3.746 1.222", "H -0.566 1.215 -2.186", "H -0.114 2.713 -2.259"], "the products' complex": ["O 2.136 -1.364 -1.023", "Ga 0.761 -1.517 0.206", "Cl 0.634 -3.595 1.014", "Cl 1.114 -0.153 1.962", "P -2.730 -0.500 2.114", "O 2.347 1.030 -2.247", "O -0.391 2.560 0.619", "O -0.776 -1.050 -0.703", "O -0.398 1.384 -1.887", "H -0.586 0.489 -1.507", "H 0.562 1.342 -2.101", "H -4.071 -0.518 2.579", "H -2.404 0.754 2.691", "H 2.324 0.135 -1.813", "H 0.021 1.841 1.128", "H -2.209 -1.276 3.181", "H -1.519 -0.949 -0.080", "H -0.412 2.204 -0.303", "H 2.981 -1.678 -0.667", "H 2.615 0.860 -3.162"], "saddle 2": ["O 1.824 -1.175 0.075", "Ga 0.571 -2.070 1.080", "Cl 1.443 -2.501 3.075", "Cl -0.121 -3.956 0.109", "P -1.358 -0.672 1.288", "O 0.583 -0.523 -2.311", "O -1.321 0.962 -1.396", "O -0.121 2.806 -0.055", "O 1.846 1.348 1.273", "H 1.430 -0.953 -0.806", "H -0.212 0.047 -2.010", "H -1.262 0.232 2.358", "H -2.534 -1.388 1.566", "H 0.193 -1.328 -2.682", "H -2.083 1.202 -1.944", "H -1.570 0.108 0.072", "H -0.623 2.124 -0.632", "H 0.295 3.415 -0.682", "H 1.153 1.856 0.790", "H 1.866 0.466 0.832"], "intermediate 1": ["O -1.163 1.060 -0.045", "Ga -0.324 -0.331 0.874", "Cl -1.399 -1.951 -0.845", "Cl 0.517 1.062 2.572", "P -1.638 -1.488 2.570", "O 0.416 -0.556 -3.171", "O 2.310 0.679 -1.489", "O 1.329 -1.064 0.418", "O 0.626 2.841 -0.970", "H -1.638 0.684 -0.802", "H 0.893 3.399 -0.224", "H -2.438 -2.584 2.208", "H -2.541 -0.642 3.237", "H 1.111 -0.106 -2.636", "H 1.811 1.507 -1.303", "H -0.865 -1.995 3.629", "H 1.168 -1.822 -0.165", "H 2.043 0.071 -0.756", "H -0.065 2.226 -0.599", "H -0.152 -0.990 -2.503"], "saddle 3": ["O -1.810 0.546 -1.364", "Ga -0.979 -0.267 0.138", "Cl -2.451 -2.109 0.015", "Cl -0.568 1.805 1.089", "P -0.784 -1.114 2.600", "O 1.981 0.945 -2.033", "O 2.618 -0.829 1.543", "O 0.718 -0.881 -0.397", "O -0.389 2.216 -2.864", "H -2.275 -0.126 -1.883", "H -0.519 3.100 -2.491", "H 0.133 -0.536 3.502", "H -0.530 -2.484 2.819", "H 1.559 0.269 -1.450", "H 1.917 -0.845 0.842", "H -1.975 -0.971 3.342", "H 0.668 -1.755 -0.811", "H 2.419 -0.038 2.065", "H -0.951 1.609 -2.297", "H 1.217 1.466 -2.365"]}, "run_times": ["search by a learned potential (OrbMol-v2) plus a model of solvation, 6 runs (11 to 20 atoms): 147 to 1,114 s each on 16 vCPUs (AMD EPYC, Intel Xeon).", "convergence of saddles, with the descents to their ends, by B3LYP-D4 in C-PCM water, in PySCF, 5 runs (20 atoms): 393 to 1,329 s each on 8 vCPUs (AMD EPYC, Intel Xeon).", "relaxation of the lowest candidates by B3LYP-D4 in C-PCM water, in PySCF, 3 runs (20 atoms): 324 to 362 s each on 8 vCPUs (AMD EPYC).", "vibrations by B3LYP-D4 in C-PCM water, in PySCF, 6 runs (20 atoms): 450 to 691 s each on 16 vCPUs (AMD EPYC, Intel Xeon).", "def2-TZVPD single points in PySCF, in four functionals in SMD water, and in ωB97M-V also in C-PCM and a vacuum, 13 runs (3 to 20 atoms): 18 to 630 s each on 4 vCPUs (AMD EPYC, Intel Xeon).", "search by a learned potential (OrbMol-v2) plus a model of solvation, 4 runs (3 to 9 atoms): 10 to 281 s each on 4 vCPUs (AMD EPYC).", "relaxation of the lowest candidates by B3LYP-D4 in C-PCM water, in PySCF, 5 runs (3 to 11 atoms): 14 to 150 s each on 4 vCPUs (AMD EPYC).", "vibrations by B3LYP-D4 in C-PCM water, in PySCF, 5 runs (3 to 11 atoms): 7 to 290 s each on 4 vCPUs (AMD EPYC)."]}